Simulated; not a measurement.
{"formula": "TlPbCrCl6", "space_group": "P312", "property": "effective masses", "method": {"name": "r²SCAN+U+rVV10 without spin–orbit coupling or phonons, as the bare bands' conductivity masses, averaged over each edge's carriers at 300 K", "program": "The DFT code and BoltzTraP2 26.3.1"}, "notes": ["A carrier's mass is the harmonic mean over directions.", "The distance to the next band is the least at one k-point, among the states within 0.1 eV of the edge.", "The masses are averaged over magnetic domains.", "Spin–orbit coupling on its heavy atoms can change the masses markedly.", "The moments are held in their order, which a real crystal may have lost at 300 K. Another order, even of nearly the same energy, can halve or double a heavy mass.", "These masses can depend strongly on the U, and with the same U two codes differed by a quarter in one of our tests. Real carriers in such a crystal may hop as small polarons, which are left out.", "The remaining notes are on the crystal's structure and ground state.", "In our tests on five chlorides and bromides, the gap in r²SCAN with a U was up to 1.5 eV too narrow.", "r²SCAN+U+rVV10 can choose the wrong magnetic order, or give one to a crystal that really has none."], "caution": "Some of these results are doubtful; see the notes after them.", "structure": {"cell": {"a": 6.957, "c": 6.369}, "sites": [["Tl", "1a", 0, 0, 0], ["Pb", "1d", "1/3", "2/3", 0.5], ["Cr", "1f", "2/3", "1/3", 0.5], ["Cl", "6l", 0.3951, 0.0551, 0.7193]], "relaxed_in": "r²SCAN+U+rVV10 (U = 1 eV on Cr)", "starting_structure": "a calculated one from the Alexandria database"}, "values": {"electron_mass_mₑ": 3.9, "electron_masses_by_direction_mₑ": {"in the ab plane": 4.0, "along c": 3.6}, "electron_density_of_states_mass_mₑ": 4.9, "effective_density_of_conduction_states_at_300_K_per_cm3": 2.7e+20, "distance_to_the_next_conduction_band_of_its_spin_eV": 0.02, "hole_mass_mₑ": 2.7, "hole_masses_by_direction_mₑ": {"in the ab plane": 2.2, "along c": 4.6}, "hole_density_of_states_mass_mₑ": 2.7, "effective_density_of_valence_states_at_300_K_per_cm3": 1.1e+20, "distance_to_the_next_valence_band_of_its_spin_eV": 0.15}, "ground_state": {"method": "r²SCAN+U+rVV10", "program": "dft", "energy_above_hull_meV_per_atom": 78, "magnetic_order": "antiferromagnetic"}, "notes_on_the_results": {"notes": ["The magnetic cell is twice as large as the crystal's primitive cell. That folds the bands, so the next band can be the same one, brought from another wavevector."], "on_the_method": {"known_error": "We have no test on magnets or on bands as narrow as its electrons', whose masses depend strongly on the functional and the U, and whose real carriers often hop as small polarons."}}, "run_times": {"this_property": ["r²SCAN+U+rVV10 single point with band energies, 6 runs (18 atoms, 96 k-points, spin-polarised): from 43 s (bands at 1 k-point) to 3.2 min (bands at 320 k-points) on 16 vCPUs (Intel Xeon), summing to 14 min.", "BoltzTraP2, band interpolation and Boltzmann transport (18 atoms, 12 bands, 453 irreducible k-points): 6 s on 4 vCPUs (AMD EPYC).", "Together these used 3.7 vCPU-hours."]}}